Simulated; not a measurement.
{"formula": "YRh3As", "space_group": "I4mm", "property": "electric field gradients and quadrupole couplings", "method": {"name": "r²SCAN", "program": "dft", "known_error": "In our tests on 74 crystals, 83 quadrupole couplings of various elements lay typically 10% from the measured ones, and within 25% four times in five, though small ones can be far off."}, "notes": ["The gradients are for atoms at rest. Vzz is the tensor's principal value of largest size. A coupling is the size of eQVzz/h, for the isotope's tabulated quadrupole moment Q (Stone, IAEA, INDC(NDS)-0833, 2021). A site's number counts its element's sites in the structure's order."], "caution": "Some of these results are doubtful; see the notes after them.", "values": {"sites": {"Y": {"Vzz_1e21_V_per_m2": 3.38, "asymmetry": 0.0}, "Rh1": {"Vzz_1e21_V_per_m2": -0.6, "asymmetry": 0.0}, "Rh2": {"Vzz_1e21_V_per_m2": -2.16, "asymmetry": 0.64}, "As": {"Vzz_1e21_V_per_m2": -8.74, "asymmetry": 0.0, "Vzz_axis": "along c (towards a neighbouring Rh)", "isotope": "75As", "quadrupole_coupling_size_MHz": 65.7, "highest_NQR_line_MHz": 32.8}}}, "structure": {"cell": {"a": 3.993, "c": 10.805}, "sites": [["Y", "2a", 0, 0, 0], ["Rh", "2a", 0, 0, 0.4176], ["Rh", "4b", 0, 0.5, 0.2543], ["As", "2a", 0, 0, 0.6312]], "relaxed_in": "r²SCAN", "starting_structure": "a calculated one from the Alexandria database"}, "ground_state": {"method": "r²SCAN", "program": "dft", "energy_above_hull_meV_per_atom": 39, "magnetic_order": "none"}, "notes_on_the_results": {"notes": ["By Löwdin's projections, As's p orbital along the axis of Vzz holds 1.19 electrons, and the two across it 1.15 each on average. These counts move charge from anions to cations, so they compare only between sites with like neighbours, and to about 0.03 electron. In our tests an imbalance of under 0.2 electron followed the gradient poorly.", "At Y, Rh1 and Rh2, a coarser mesh of k-points may change the gradient by up to a quarter, or by 0.04 × 10²¹ V/m² where it is small."]}, "run_times": {"this_property": ["r²SCAN single point with electric field gradients, 2 runs (5 atoms): 31 s (2,048 k-points) and 44 s (4,608 k-points) on 4 vCPUs (AMD EPYC).", "r²SCAN single point (5 atoms, 972 k-points): 18 s on 4 vCPUs (AMD EPYC).", "Together these used 6.2 vCPU-minutes."]}}